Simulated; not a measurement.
{"formula": "Cs2Cr2O7", "space_group": "P-1", "property": "electric field gradients and quadrupole couplings", "method": {"name": "r²SCAN", "program": "dft", "known_error": "In our tests on 74 crystals, 83 quadrupole couplings of various elements lay typically 10% from the measured ones, and within 25% four times in five, though small ones can be far off."}, "notes": ["The gradients are for atoms at rest. Vzz is the tensor's principal value of largest size. A coupling is the size of eQVzz/h, for the isotope's tabulated quadrupole moment Q (Stone, IAEA, INDC(NDS)-0833, 2021). A site's number counts its element's sites in the structure's order.", "The remaining notes are on the crystal's structure and ground state.", "In a chromate or an alkali metal's vanadate, the gap in r²SCAN can be too wide, as four were by 15 to 23% in our tests."], "caution": "Some of these results are doubtful; see the notes after them.", "structure": {"cell": {"a": 7.759, "b": 7.945, "c": 8.091, "alpha": 105.45, "beta": 93.98, "gamma": 110.2}, "sites": [["Cs", "2i", 0.1182, -0.0057, 0.246], ["Cs", "2i", 0.2989, 0.5985, 0.7367], ["Cr", "2i", 0.2159, 0.5125, 0.2391], ["Cr", "2i", 0.4186, 0.1429, 0.7804], ["O", "2i", 0.0499, 0.3437, 0.0946], ["O", "2i", 0.1304, 0.6432, 0.367], ["O", "2i", 0.2723, 0.1743, 0.6518], ["O", "2i", 0.3214, 0.4259, 0.3514], ["O", "2i", 0.3259, 0.0942, 0.9422], ["O", "2i", 0.3776, 0.6474, 0.1344], ["O", "2i", 0.478, 0.9753, 0.6784]], "relaxed_in": "r²SCAN", "starting_structure": "a guess, made by putting other elements into another crystal's structure, and relaxing or resizing it with learned potentials"}, "values": {"sites": {"Cs1": {"Vzz_1e21_V_per_m2": 4.3, "asymmetry": 0.98, "isotope": "133Cs", "quadrupole_coupling_size_MHz": 0.357, "highest_NQR_line_MHz": 0.068}, "Cs2": {"Vzz_1e21_V_per_m2": 3.19, "asymmetry": 0.79, "isotope": "133Cs", "quadrupole_coupling_size_MHz": 0.265, "highest_NQR_line_MHz": 0.053}, "Cr1": {"Vzz_1e21_V_per_m2": 2.66, "asymmetry": 0.07, "isotope": "53Cr", "quadrupole_coupling_size_MHz": 9.63, "highest_NQR_line_MHz": 4.82}, "Cr2": {"Vzz_1e21_V_per_m2": 3.56, "asymmetry": 0.34, "isotope": "53Cr", "quadrupole_coupling_size_MHz": 12.9, "highest_NQR_line_MHz": 6.57}, "O1": {"Vzz_1e21_V_per_m2": -4.39, "asymmetry": 0.76, "Vzz_axis": "at 90° to its shortest bond (to Cr)", "isotope": "17O", "quadrupole_coupling_size_MHz": 2.72, "highest_NQR_line_MHz": 0.749}, "O2": {"Vzz_1e21_V_per_m2": -4.37, "asymmetry": 0.64, "Vzz_axis": "at 90° to its shortest bond (to Cr)", "isotope": "17O", "quadrupole_coupling_size_MHz": 2.71, "highest_NQR_line_MHz": 0.761}, "O3": {"Vzz_1e21_V_per_m2": -4.83, "asymmetry": 0.64, "Vzz_axis": "at 88° to its shortest bond (to Cr)", "isotope": "17O", "quadrupole_coupling_size_MHz": 2.99, "highest_NQR_line_MHz": 0.839}, "O4": {"Vzz_1e21_V_per_m2": -4.38, "asymmetry": 0.65, "Vzz_axis": "at 90° to its shortest bond (to Cr)", "isotope": "17O", "quadrupole_coupling_size_MHz": 2.71, "highest_NQR_line_MHz": 0.76}, "O5": {"Vzz_1e21_V_per_m2": -4.81, "asymmetry": 0.74, "Vzz_axis": "at 88° to its shortest bond (to Cr)", "isotope": "17O", "quadrupole_coupling_size_MHz": 2.98, "highest_NQR_line_MHz": 0.821}, "O6": {"Vzz_1e21_V_per_m2": 6.05, "asymmetry": 0.45, "Vzz_axis": "at 24° to its shortest bond (to Cr)", "isotope": "17O", "quadrupole_coupling_size_MHz": 3.75, "highest_NQR_line_MHz": 1.08}, "O7": {"Vzz_1e21_V_per_m2": -4.72, "asymmetry": 0.67, "Vzz_axis": "at 90° to its shortest bond (to Cr)", "isotope": "17O", "quadrupole_coupling_size_MHz": 2.92, "highest_NQR_line_MHz": 0.815}}}, "ground_state": {"method": "r²SCAN", "program": "dft", "energy_above_hull_meV_per_atom": 0, "magnetic_order": "none"}, "notes_on_the_results": {"notes": ["By Löwdin's projections, O3's p orbital along the axis of Vzz holds 1.64 electrons, and the two across it 1.50 each on average; O5's p orbital along the axis of Vzz holds 1.64 electrons, and the two across it 1.50 each on average; O6's p orbital along the axis of Vzz holds 1.52 electrons, and the two across it 1.67 each on average. These counts move charge from anions to cations, so they compare only between sites with like neighbours, and to about 0.03 electron. In our tests an imbalance of under 0.2 electron followed the gradient poorly.", "Where the asymmetry is near 1, Vzz's sign and axis say little."]}, "run_times": {"this_property": ["r²SCAN single point with electric field gradients (22 atoms, 100 k-points): 27 s on 16 vCPUs (Intel Xeon).", "r²SCAN single point (22 atoms, 100 k-points): 30 s on 16 vCPUs (Intel Xeon).", "Together these used 15 vCPU-minutes."]}}